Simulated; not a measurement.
{"formula": "MnFe", "space_group": "C2/m", "property": "magnetic ground state among collinear orders", "method": {"name": "r²SCAN", "program": "dft", "known_error": "On metals of V to Ni other than oxides and halides in our tests, it told rightly whether a magnet has a net moment or is an antiferromagnet in 82 of 96, made strong magnets' net moments 14% too large on average, and gave moments to 13 of 22 that have no magnetic order. Its competing phases and elements may have used any of our builds. Put on one zero, their energies agreed within 0.13 meV per atom in nine of ten, but about one magnetic run in fifty ended in another state."}, "notes": ["The moments are spins alone, and a site's is that within a sphere whose radius is about 0.4 of its atom's shortest bond.", "A label such as Mn1 counts that element's sites, in the structure's order.", "r²SCAN puts the magnetic metals Cr, Fe and Co too low in energy beside many of their compounds, so one that has been made can seem unstable, most of all where that element is among its competing phases.", "Plain r²SCAN's moments in the antiferromagnetic metals that we tested were about right where the measured ones are large, but 1 to 2 μB too high where those are about 2 μB or less. Plain r²SCAN also gives moments, small or large, to many metals that have no magnetic order.", "r²SCAN's large moments on Mn made several metals' volumes over 5% too large in our tests."], "caution": "Some of these results are doubtful; see the notes after them.", "values": {"magnetic_order": "antiferromagnetic", "kind_of_order_is_decided_in_this_method": true, "net_moment_μB_per_formula_unit": 0.0, "site_moments_μB": {"Mn1": [3.48, -3.48], "Mn2": [3.47, -3.47], "Fe1": [2.83, -2.83], "Fe2": [2.88, -2.88]}, "list_of_orders": [{"order": "the ground state's order (spins opposed in all of the Mn1–Mn1 pairs at 2.49 Å, none of the Fe2–Fe2 pairs at 2.51 Å, none of the Fe1–Fe2 pairs at 2.55 Å, none of the Fe1–Mn2 pairs at 2.60 Å and none of the Fe2–Mn1 pairs at 2.63 Å)", "energy_meV_per_magnetic_atom": -100}, {"order": "spins opposed in none of the Mn1–Mn1 pairs at 2.49 Å, all of the Fe2–Fe2 pairs at 2.51 Å, none of the Fe1–Fe2 pairs at 2.55 Å, none of the Fe1–Mn2 pairs at 2.60 Å and none of the Fe2–Mn1 pairs at 2.63 Å", "energy_meV_per_magnetic_atom": -32}, {"order": "parallel spins", "energy_meV_per_magnetic_atom": 0}, {"order": "Fe opposed to Mn (spins opposed in none of the Mn1–Mn1 pairs at 2.49 Å, none of the Fe2–Fe2 pairs at 2.51 Å, none of the Fe1–Fe2 pairs at 2.55 Å, all of the Fe1–Mn2 pairs at 2.60 Å and all of the Fe2–Mn1 pairs at 2.63 Å)", "energy_meV_per_magnetic_atom": 69}]}, "structure": {"cell": {"a": 17.266, "b": 2.613, "c": 4.656, "beta": 98.34}, "sites": [["Mn", "4i", 0.0615, 0, 0.1767], ["Mn", "4i", 0.189, 0, 0.5643], ["Fe", "4i", 0.3136, 0, 0.9534], ["Fe", "4i", 0.4362, 0, 0.3317]], "relaxed_in": "r²SCAN", "starting_structure": "a calculated one from the Alexandria database"}, "ground_state": {"method": "r²SCAN", "program": "dft", "energy_above_hull_meV_per_atom": 106}, "notes_on_the_results": {"notes": ["By their coarse meshes of k-points, the list's energies can be several meV off.", "Spins are opposed in all of the Mn1–Mn1 pairs at 2.49 Å and in none of the Fe2–Fe2 pairs at 2.51 Å.", "This is the lowest state found from 59 collinear starts. The list's distances and energies, per Mn or Fe atom, are from rougher runs with fewer k-points, on one structure close to the final one. With the two compared states relaxed and with the full k-points, this state lies 72 meV per Mn or Fe atom below parallel spins. The list leaves out further states, from +12.8 up."]}}